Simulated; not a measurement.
{"property": "capture of carriers at a defect's level", "host": "wurtzite GaN", "formula": "GaN", "space_group": "P6_3mc", "defect": "Ca on a site of Ga next to Ge on a site of Ga", "symbol": "Ca_Ga–Ge_Ga", "level": "(+1/0)", "series": ["Capture at the levels of Ca_Ga–Ge_Ga in wurtzite GaN", "Capture at the (+1/0) level of Ca_Ga in wurtzite GaN, alone and with a neighbouring defect", "Capture at the (+1/0) level of Ge_Ga in wurtzite GaN, alone and with a neighbouring defect"], "method": "Every value is calculated by DFT, and not measured, in our plane-wave PAW DFT code. Each is under its method's name: the screened hybrid HSE06; DD-r²SCAN, which is r²SCAN with a share of 1/ε∞ = 0.184 of unscreened exact exchange; the middle-range hybrid HISS; or plain r²SCAN, whose gap is too narrow. The cell has 156 sites, on r²SCAN's lattice, with one mean-value k-point and smooth cutoffs centred on 480 eV (HSE06 and HISS) and 510 eV (DD-r²SCAN and r²SCAN). Each charge's start came from a search of many sites, shapes and spins in r²SCAN and HSE06, on an earlier build. HSE06 relaxed those starts. To find two states that a downhill path joins, one charge's structure is then given the other charge and relaxed. Each method relaxed both states at those spins, and followed each along the line through the minima, with closed shells kept unpolarised. Lower electronic states were searched for at both minima's structures, and not at the other points. The points take a looser SCF tolerance than the default, which moved a test's energy by under 0.2 meV. Where the carrier leaves its orbital on the defect, the difference of the two curves is extended as a straight line. Levels have Kumagai and Oba's correction (Phys. Rev. B 89, 195205), and count from that method's own band edges. The ions beyond the cell are added, as a second vibration that a point charge displaces, to the relaxation energies, Huang–Rhys factors, light, barriers and cross-sections. Cross-sections follow Alkauskas, Yan and Van de Walle (Phys. Rev. B 90, 075202), on each method's anharmonic curves. All take HSE06's electron–phonon coupling with the bands within 26 meV of the edge, uncorrected for the cell's charge, and a point charge's Sommerfeld factor at HSE06's harmonic mean mass. That analysis is by our own code. There is no spin–orbit coupling, dispersion term, vibrational entropy or narrowing of the gap by vibrations.", "lab_check": {"result": "This kind missed most of the marks that were set before it was compared with measurements. Only its levels passed. The figures are HSE06's, mostly for Si, Ge and GaN, and no gate oxide or silicon nitride was checked.", "levels": "Passed in HSE06 and DD-r²SCAN, and missed in the other two. 55 of 57 were found, and missed by 0.13 eV on average (10% of the gap), and by up to 0.67. DD-r²SCAN's missed by 0.13, HISS's by 0.18 and r²SCAN's by 0.28. Differences within a host missed by 0.14 eV, which is 90% of their mean size, though those over 0.2 eV had the right sign in 93% of pairs. The only three in oxides (Ga₂O₃ and ZnO) were all about 0.4 eV too shallow (34 to 71% of their depth). HSE06's gaps of GaN and AlN are 8% too narrow, and the other hybrids' 5 to 16% too wide. Oxides' gaps may be further off.", "relaxation_energies": "Missed. 20 were too large by 0.17 eV on average (53% of the measured mean), as an offset and not a factor, and the other hybrids' were larger still. In GaN about 0.07 eV of that comes from how the measured ones are defined. Changes within a host were good to 28%, and those over 0.1 eV had the right sign in 96% of pairs. Ten phonon energies were 37% too low, largely as they leave out the ions beyond the cell.", "light": "Missed. All 16 energies were too low, by 0.45 eV on average (17%; DD-r²SCAN's missed by 12% and HISS's by 11%) and by up to 1.3 in ZnO, though changes over 0.2 eV within a host all had the right sign. Ten widths in GaN were within 11% on average, but their order was unreliable.", "cross_sections": "Missed badly. 30 of 44 got a value. The 16 that release under three times their relaxation energy were off by a median factor of 10, and by up to 10⁵. The other 14 were off by a median factor of about 6,000, and by up to 10¹⁰ or more, nearly all too low, as were all 7 at attractive centres.", "barriers": "Missed. The cross-sections' own had a value for only 11, which missed by 0.02 eV on average, or as much as their size. Of the 16 classical barriers on the curves, 8 were under 0.1 eV, and the rest were 0.12 to 2.3 eV. So a high barrier or a small cross-section here doesn't show that the real capture is slow."}, "known_error": "A random sample, of 69 levels of 25 defects, was repeated in HSE06 in a cell about twice as large, at one k-point. In gaps over 2 eV the levels moved by 0.3% of the gap on average, the relaxation energies by 1.5% of their mean and the barriers by 5% of theirs. In narrower gaps those were 1.3%, 7% and 27%, the last mostly in a few cases. Cross-sections typically moved under twofold, but at worst by over 10⁵ (in Ge). By the later, fuller set of those repeats, about one in nine distances between the minima, and one in seven Huang–Rhys factors, moved by 10% or more. Searching 26 crossings in all coordinates changed their barriers by about 20% of their mean, and lowered 5 by over 0.1 eV. In a small cell, VASP's HSE06 repeated 172 sums of the two relaxation energies to 0.3% of their mean in the wider gaps, and to 0.5% in the narrower. In one more it ended in another electronic state, and was 55% higher. A barrier that rests on an extended curve is rough. Searching 61 defects again, with three times the random moves, found a lower state at 7 of their 183 stable charges (4%).", "definitions": "Q is the mass-weighted distance along the straight line from the higher charge's minimum (x = 0) to the lower's (x = 1). A charge's relaxation energy is its energy at the other's structure above its own minimum. Its phonon energy is from the cell's curvature along Q about that minimum, and its Huang–Rhys factor counts the phonons in its relaxation. A barrier on the curves is the least classical energy at which the two states meet, with the carrier at its band's edge. Tunnelling or a crossing off the line can make a real activation energy far lower, and a repulsive centre's field adds to it. Marcus's is (released − λ)²/4λ, for the mean relaxation energy λ, where the two are within twofold. A capture is inverted if it releases more than the final charge's relaxation energy. Light's energies are vertical ones, between the level and that band's edge. They're given where they lie in the gap and both charges keep the carrier on the defect, and don't show that it glows. A width is at half height, for a Gaussian. It takes one vibration along the line for all those in the cell, and so is narrower than they would give wherever soft and stiff ones both take part. A cross-section is for direct capture by many phonons alone, into one final structure, and is the coefficient over √(3kT/m), with the density-of-states mass. It leaves out capture through excited or hydrogen-like states, other vibrations, Auger capture and light, so a real one can be far larger. The carrier is taken to be in its band, though many oxides trap holes by themselves. A host's atom between the sites, with an empty site beside it, has sometimes just swung aside by about 1 Å, with its bonds whole. A small v is a vacancy.", "notes_with_values_in_HSE06_unless_they_name_another_method": ["Some of these results are doubtful; see the notes after them."], "band_gap_eV": {"HSE06": 3.21, "DD-r²SCAN": 3.69, "HISS": 4.06, "r²SCAN": 2.36}, "level_above_valence_band_eV": {"HSE06": 0.21, "DD-r²SCAN": 0.49, "HISS": 0.56, "r²SCAN": -0.11}, "distance_between_the_minima_u½Å": {"HSE06": 1.92, "DD-r²SCAN": 1.97, "HISS": 2.02, "r²SCAN": 0.93}, "longest_move_of_an_atom_Å": {"HSE06": 0.14, "DD-r²SCAN": 0.14, "HISS": 0.13, "r²SCAN": 0.07}, "part_of_each_relaxation_energy_from_ions_beyond_the_cell_eV": 0.14, "states": [{"charge": 1, "net_spin_μB": 1, "structure_in_HSE06": "One Ca lies on a 4-fold site of Ga, with 4 N at 2.19 to 2.27 Å. One Ge lies on a 4-fold site of Ga, with 4 N at 1.83 to 1.89 Å. Those two atoms are 3.34 Å apart.", "relaxation_is_a_rough_one_from_an_extended_curve_in": "HSE06, DD-r²SCAN and r²SCAN", "relaxation_energy_eV": {"HSE06": 0.49, "DD-r²SCAN": 0.57, "HISS": 0.7, "r²SCAN": 0.2}, "phonon_energy_meV": {"HSE06": 30, "DD-r²SCAN": 32, "HISS": 34, "r²SCAN": 22}, "Huang_Rhys_factor": {"HSE06": 13.0, "DD-r²SCAN": 15.0, "HISS": 18.0, "r²SCAN": 4.3}}, {"charge": 0, "net_spin_μB": 0, "structure_in_HSE06": "One Ca lies on a 4-fold site of Ga, with 4 N at 2.21 to 2.27 Å. One Ge lies on a 4-fold site of Ga, with 4 N at 1.83 to 1.89 Å. Those two atoms are 3.29 Å apart.", "relaxation_energy_eV": {"HSE06": 0.64, "DD-r²SCAN": 0.68, "HISS": 0.76, "r²SCAN": 0.24}, "phonon_energy_meV": {"HSE06": 34, "DD-r²SCAN": 35, "HISS": 37, "r²SCAN": 31}, "Huang_Rhys_factor": {"HSE06": 16.0, "DD-r²SCAN": 17.0, "HISS": 18.0, "r²SCAN": 4.7}}], "electron_capture": {"reaction": "Ca_Ga–Ge_Ga(+1) + e⁻ → Ca_Ga–Ge_Ga(0)", "centre": "attractive", "energy_released_eV": {"HSE06": 3.0, "DD-r²SCAN": 3.2, "HISS": 3.49, "r²SCAN": 2.47}, "barrier_rests_on_an_extended_curve_in": "r²SCAN", "barrier_on_the_curves_eV": {"HISS": "over 2.5", "r²SCAN": "over 2.5"}, "Marcus's_barrier_eV": {"HSE06": "over 2.5", "DD-r²SCAN": "over 2.5", "HISS": "over 2.5", "r²SCAN": "over 2.5"}, "emitted_light_eV": {"HSE06": 2.37, "DD-r²SCAN": 2.52, "HISS": 2.74, "r²SCAN": 2.23}, "its_width_at_0_K_eV": {"HSE06": 0.41, "DD-r²SCAN": 0.42, "HISS": 0.44, "r²SCAN": 0.31}, "doubts_on_the_cross_section": "In HSE06 the capture releases over three times its relaxation energy, where one vibration gives far too little, and other routes usually take over. The coupling along the line is very weak, as it is where symmetry forbids it, so other vibrations, or a band just past the edge, may carry the capture. An attractive centre often captures much faster through its hydrogen-like states.", "direct_multiphonon_cross_section_at_300_K_cm²": {"HSE06": "under 1e-24", "DD-r²SCAN": "under 1e-24", "HISS": "under 1e-24", "r²SCAN": "under 1e-24"}, "in_HSE06": {"coupling_eV_per_u½Å": 0.0024, "coupling_taken_at": "Ca_Ga–Ge_Ga(+1)", "Sommerfeld_factor_at_300_K": 7.4}}, "hole_capture": {"reaction": "Ca_Ga–Ge_Ga(0) + h⁺ → Ca_Ga–Ge_Ga(+1)", "centre": "neutral", "energy_released_eV": {"HSE06": 0.21, "DD-r²SCAN": 0.49, "HISS": 0.56, "r²SCAN": -0.11}, "barrier_rests_on_an_extended_curve_in": "DD-r²SCAN", "barrier_on_the_curves_eV": {"HSE06": 0.05, "DD-r²SCAN": 0.0, "HISS": 0.01}, "Marcus's_barrier_eV": {"HSE06": 0.06, "DD-r²SCAN": 0.01, "HISS": 0.01, "r²SCAN": 0.12}, "absorbed_light_that_frees_the_carrier_eV": {"HSE06": 0.84, "DD-r²SCAN": 1.17, "HISS": 1.32, "r²SCAN": 0.13}, "direct_multiphonon_cross_section_at_300_K_cm²": {"HSE06": 3.6e-15, "DD-r²SCAN": 2.1e-14, "HISS": 1.7e-14}, "its_range_among_the_hybrids_in_decades": 0.8, "in_HSE06": {"coupling_eV_per_u½Å": 0.042, "coupling_taken_at": "Ca_Ga–Ge_Ga(+1)", "Sommerfeld_factor_at_300_K": 1.0, "coefficient_at_300_K_cm³_per_s": 3.6e-08, "cross_section_cm²": {"150 K": 3.7e-15, "450 K": 3.6e-15}, "its_activation_energy_near_300_K_eV": 0.0}}, "agreement_between_methods": {"the_level_lies": {"in the gap's lower half": "HSE06, DD-r²SCAN and HISS", "outside the gap": "r²SCAN"}, "the_lower_barrier_on_the_curves_is": {"the hole's": "HSE06, DD-r²SCAN, HISS and r²SCAN"}, "the_electron's_capture_is": {"inverted": "HSE06, DD-r²SCAN, HISS and r²SCAN"}, "the_hole's_capture_is": {"not inverted": "HSE06, DD-r²SCAN, HISS and r²SCAN"}, "range_of_λ_among_the_hybrids_as_percent_of_its_mean": 26}, "atoms_in_HSE06": {"orbital_that_takes_the_carrier": "By Löwdin's projections at x = 0.5 and one k-point, which can make like atoms differ, it has 60% on N7 (mostly p), 6% on N10 (mostly p) and 6% on N9 (mostly p), and 6% on the half of the atoms that is furthest from the defect.", "bonds_and_near_distances_that_change_most_Å_from_+1_to_0": ["Ga1–N7 1.984 → 1.895", "Ga2–N7 1.958 → 1.883", "N7–Ga3 1.956 → 1.882", "N8–Ca1 3.052 → 3.108", "N7–Ca1 2.251 → 2.206", "N8–Ga1 1.940 → 1.978"], "columns": "atom | place at x = 0, in Å from the defect's middle | move to x = 1, in Å | moments at x = 0 and 1, in μB | Bader charges likewise", "nearest_atoms": ["Ca1 | -0.04 -0.95 -1.37 | 0.08 0.05 0.04 | 0.06 0.00 | 1.47 1.46", "Ge1 | 0.04 0.95 1.37 | 0.00 0.00 0.01 | 0.00 0.00 | 2.12 2.11", "N1 | 0.03 -0.82 0.90 | 0.00 0.00 0.04 | 0.00 0.00 | -1.73 -1.73", "N2 | 1.57 1.84 0.73 | 0.00 0.00 0.00 | 0.00 0.00 | -1.68 -1.68", "N3 | -1.49 1.85 0.73 | 0.00 0.00 0.00 | 0.00 0.00 | -1.68 -1.68", "N4 | 0.04 0.98 3.26 | 0.00 0.00 0.01 | 0.00 0.00 | -1.68 -1.68", "N5 | 1.84 -1.92 -1.97 | 0.04 -0.02 -0.02 | 0.01 0.00 | -1.74 -1.74", "N6 | 0.04 1.16 -1.96 | 0.00 0.04 -0.02 | 0.01 0.00 | -1.74 -1.74", "N7 | -1.92 -2.00 -2.03 | 0.12 0.07 0.04 | 0.66 0.00 | -1.32 -1.74", "N8 | 0.04 -0.89 -4.42 | 0.00 0.00 -0.01 | 0.01 0.00 | -1.69 -1.69", "Ga1 | -1.60 -1.83 -3.98 | 0.00 0.00 0.11 | 0.02 0.00 | 1.68 1.68", "Ga2 | -1.59 -3.76 -1.23 | -0.01 0.09 -0.04 | 0.02 0.00 | 1.67 1.68", "Ga3 | -3.27 -0.84 -1.23 | 0.07 -0.06 -0.04 | 0.02 0.00 | 1.68 1.69", "N9 | -3.18 -4.59 -1.91 | 0.00 -0.02 0.01 | 0.05 0.00 | -1.66 -1.69", "N10 | -4.79 -1.81 -1.91 | -0.02 0.01 0.01 | 0.06 0.00 | -1.66 -1.69"]}, "curves_in_HSE06": {"columns": "x | Q in u½Å | the cell's energy in eV above its own minimum, of Ca_Ga–Ge_Ga(+1) | of Ca_Ga–Ge_Ga(0). Brackets mark a point that the curve leaves out, as one charge's electrons are changing their state there or before it, and a dash one that wasn't obtained.", "points": ["-2.52 | -4.84 | 2.585 | 5.323", "-1.83 | -3.52 | 1.391 | 3.587", "-1.20 | -2.29 | 0.599 | 2.234", "-0.59 | -1.14 | 0.148 | 1.216", "0.00 | 0.00 | 0.000 | 0.492", "0.25 | 0.48 | 0.025 | 0.280", "0.50 | 0.96 | 0.097 | 0.126", "0.75 | 1.44 | 0.202 | 0.032", "1.00 | 1.92 | (0.303) | 0.000", "1.53 | 2.93 | (0.492) | 0.144", "2.07 | 3.97 | – | 0.605", "2.62 | 5.03 | – | 1.403", "3.20 | 6.13 | – | 2.601"]}, "host_crystal": {"primitive_cell_Å": ["3.1839 0.0000 0.0000", "-1.5920 2.7574 0.0000", "0.0000 0.0000 5.1846"], "supercell_matrix": [[3, -1, 1], [-2, -3, 2], [1, -2, -2]], "nearest_image_Å": 12.6, "means_over_directions_in_r²SCAN": {"optical_permittivity": 5.43, "static_permittivity": 9.95, "mean_longitudinal_optical_phonon_meV": 91}, "masses_of_one_band_and_valley_in_HSE06": {"electron": {"density_of_states": 0.2, "harmonic_mean": 0.2}, "hole": {"density_of_states": 1.4, "harmonic_mean": 0.51}}}, "notes_on_the_results": {"notes_with_values_in_HSE06_unless_they_name_another_method": ["This Ca_Ga–Ge_Ga(0) lies 0.03 eV above the lowest that was found at that charge. The level between the two charges' lowest states is at 0.18 eV from the valence band's edge.", "In r²SCAN the level lies outside the gap, so one of the two charges would give up its carrier to a band."]}, "run_times": ["HSE06 relaxation and search for lower electronic states in our DFT code, 3 runs (156 atoms): 22 to 24 s each on one H100.", "HSE06 in our DFT code: both charges' relaxations, the points of both curves, and the searches for lower electronic states (156 atoms): 184 s on one H100.", "HSE06 relaxation of the perfect supercell, and band edges in the primitive cell, in our DFT code (156 atoms): 19 s on one H200.", "HSE06 electron–phonon couplings with the band edges in our DFT code (156 atoms): 129 s on one H100.", "DD-r²SCAN in our DFT code: both charges' relaxations, the points of both curves, and the searches for lower electronic states (156 atoms): 214 s on one H100.", "DD-r²SCAN relaxation of the perfect supercell, and band edges in the primitive cell, in our DFT code (156 atoms): 17 s on one H200.", "HISS in our DFT code: both charges' relaxations, the points of both curves, and the searches for lower electronic states (156 atoms): 223 s on one H100.", "HISS relaxation of the perfect supercell, and band edges in the primitive cell, in our DFT code (156 atoms): 28 s on one H200.", "r²SCAN in our DFT code: both charges' relaxations, the points of both curves, and the searches for lower electronic states (156 atoms): 768 s on 32 vCPUs (AMD EPYC 9755).", "r²SCAN relaxation of the perfect supercell, and band edges in the primitive cell, in our DFT code (156 atoms): 12 s on one H200."]}